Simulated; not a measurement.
{"material": "amorphous Sb₅₃Te₂₂S₁₈Se₇", "family": "selector and phase-change alloys", "design": {"base": "Sb", "second": "Te", "second_percent": 22, "third": "S", "third_percent": 18, "fourth": "Se", "fourth_percent": 7}, "nominal_atomic_percent": {"S": 18.0, "Sb": 53.0, "Se": 7.0, "Te": 22.0}, "method": "One cell of this glass, which learned potentials quenched from the melt and DFT then relaxed. One cell's values scatter about the glass's. The melts were cooled under a load, which was chosen to bring six trial glasses near their measured densities. So fast a quench leaves more disorder than a real glass has, and the composition may really crystallise or unmix. VASP then calculated the cells in r²SCAN+rVV10 at one k-point, without spin. A cell counts as relaxed if no force is over 0.15 eV/Å. A learned potential proposes how the ions follow a strain or a field, and directions in which it slides are pinned. That can leave one cell's modulus a fifth too high. The moduli are Voigt's averages, an upper bound. Neighbours are counted within 0.4 Å of the sum of their covalent radii but not across four-membered rings, and their means are over the atoms. The mean bond length averages each kind of bond's median. The formation energy is from the elements' crystals and molecules, whose runs had their own cutoff and k-meshes, with no correction. The electrons' responses are plain r²SCAN's. The spectrum is of independent electrons on a finer mesh, with the empty bands raised by HSE06's shift. Tauc's line is fitted where α is 100,000 to 400,000 per cm. The index is at 1550 nm, from that spectrum alone. The index leaves out the defects' absorption, below the Tauc gap or under 0.25 eV in r²SCAN. A nearly gapless cell's index can be a fifth from the others'.", "check_against_measurements": {"summary": "Against measurements on chalcogenide films and glasses, this method's mean error, and its root-mean-square error in a change, were: density 3% low and 4% (32 cases, and 1 with no value); Young's modulus 14% low and 20% (32 cases); index 7% high and 11% (18 cases); dielectric constant κ 4% high and 24% (8 cases, and 2 with no value); Tauc gap 22% low and 29% (27 cases). Over amorphous materials of all sorts, they were 1% high and 2% for 50 bond lengths, and 1% high and 13% for 53 coordination numbers. Between like materials the Tauc gap did no better than predicting no change. There were too few cases to judge dielectric constant κ. No formation energy or thermal conductivity was compared.", "properties": {"density": {"bar": "met", "least_change_taken_as_resolved": "10%"}, "Young's modulus": {"bar": "missed, with an error in a change of 20%, against a bar of 13% and 44% for predicting no change", "least_change_taken_as_resolved": "22%"}, "refractive index": {"bar": "missed, with an error in a change of 11%, against a bar of 3.5% and 22% for predicting no change", "least_change_taken_as_resolved": "13%"}, "mean bond length": {"bar": "missed, with an error in a change of 2.7% among films, against a bar of 2% and 22% for predicting no change", "least_change_taken_as_resolved": "4%"}, "mean coordination number": {"bar": "missed, with an error in a change of 13% (15% among films), against a bar of 10% and 69% for predicting no change", "least_change_taken_as_resolved": "17%"}}, "failed": {"Tauc gap, between like materials": "an error in a change of 29%, against a bar of 9% and 24% for predicting no change"}}, "atoms_in_the_cell": {"S": 18, "Sb": 54, "Se": 7, "Te": 22}, "density_g_per_cm3": 5.442, "youngs_modulus_gpa": 22.952, "mean_coordination": 2.713, "mean_bond_length_angstrom": 2.766, "formation_energy_ev_per_atom": -0.046, "refractive_index": 4.536, "tauc_gap_ev": 0.685, "bulk_modulus_gpa": 19.133, "shear_modulus_gpa": 8.827, "hse06_gap_between_levels_at_gamma_ev": 0.924, "failures": ["It gave no response to a field. The electrons didn't reach self-consistency."], "structure_from_the_learned_potential": {"cubic_cell_side_angstrom": 14.62, "positions_angstrom": {"S": [[10.338, 3.519, 2.477], [12.199, 6.654, 9.522], [7.959, 9.827, 13.813], [6.974, 5.302, 8.7], [12.083, 11.837, 5.392], [4.238, 9.406, 13.91], [5.61, 2.528, 6.964], [9.187, 8.166, 7.934], [11.842, 0.193, 3.007], [6.384, 0.162, 3.18], [0.774, 2.23, 9.635], [12.957, 10.104, 8.281], [11.699, 8.651, 13.51], [1.836, 7.922, 1.84], [3.67, 14.431, 8.053], [12.795, 2.673, 0.607], [1.558, 1.143, 0.65], [11.226, 13.293, 8.714]], "Sb": [[11.273, 2.187, 4.44], [10.519, 12.788, 3.563], [10.633, 10.943, 8.202], [7.533, 10.69, 2.349], [0.997, 2.674, 2.521], [2.035, 14.218, 11.92], [14.409, 1.761, 13.588], [1.684, 11.317, 12.512], [10.424, 9.285, 3.884], [5.799, 1.388, 10.666], [4.502, 3.651, 4.277], [10.595, 1.481, 0.548], [11.326, 6.252, 13.897], [7.459, 11.436, 12.025], [8.911, 7.364, 5.578], [6.781, 12.547, 4.408], [3.418, 8.069, 10.32], [4.184, 8.488, 3.574], [13.457, 4.051, 9.183], [3.152, 4.535, 1.92], [3.191, 7.147, 14.541], [4.627, 10.743, 1.705], [12.208, 11.328, 1.758], [4.785, 2.602, 0.595], [2.546, 0.984, 4.21], [12.211, 5.88, 3.186], [9.982, 2.543, 10.644], [3.515, 4.24, 8.414], [7.18, 4.401, 10.956], [5.832, 0.098, 7.028], [3.541, 2.809, 12.584], [1.832, 2.102, 7.311], [7.972, 3.382, 6.7], [12.626, 7.805, 7.315], [10.64, 12.003, 14.062], [3.879, 10.502, 7.211], [3.757, 5.858, 6.061], [9.434, 14.332, 11.378], [14.373, 14.537, 10.137], [7.193, 0.641, 13.154], [7.044, 4.483, 0.24], [4.198, 14.28, 2.223], [6.306, 8.193, 12.993], [5.094, 7.986, 7.917], [1.086, 6.09, 5.019], [14.152, 13.476, 1.398], [7.89, 2.858, 2.499], [12.446, 13.925, 6.662], [7.092, 4.882, 4.318], [9.702, 5.985, 8.958], [12.658, 9.199, 11.161], [0.939, 7.793, 7.325], [14.346, 8.663, 0.587], [4.366, 13.501, 10.454]], "Se": [[9.242, 2.99, 13.468], [7.591, 0.299, 9.046], [13.61, 6.06, 0.683], [11.472, 14.409, 13.178], [4.184, 12.303, 4.079], [6.099, 9.653, 10.665], [10.27, 10.22, 10.684]], "Te": [[4.647, 5.397, 11.921], [0.872, 8.084, 12.692], [10.849, 5.248, 5.893], [2.033, 9.807, 5.155], [1.141, 4.21, 13.109], [8.904, 6.621, 11.66], [13.574, 11.791, 12.013], [6.465, 9.432, 5.094], [12.344, 3.693, 11.795], [1.951, 10.331, 9.341], [0.558, 13.536, 4.049], [1.529, 11.549, 0.76], [14.473, 3.744, 5.953], [5.933, 6.951, 1.34], [8.963, 0.935, 5.329], [5.357, 12.869, 13.324], [13.166, 8.428, 4.055], [8.545, 13.174, 0.949], [1.47, 5.97, 9.561], [9.881, 7.113, 2.033], [11.548, 2.238, 8.206], [0.406, 13.327, 7.68]]}}, "structure_relaxed_by_dft": {"cubic_cell_side_angstrom": 14.748, "positions_angstrom": {"S": [[10.374, 3.58, 2.65], [12.301, 6.751, 9.465], [8.076, 9.983, 13.821], [6.943, 5.292, 8.644], [12.124, 12.002, 5.421], [4.281, 9.466, 13.912], [5.738, 2.401, 7.251], [9.315, 8.24, 7.821], [11.882, 0.234, 3.04], [6.311, 0.197, 3.415], [0.788, 2.199, 9.702], [13.111, 10.254, 8.402], [11.907, 9.037, 13.81], [1.949, 7.914, 1.818], [3.687, 14.51, 8.134], [12.964, 2.755, 0.768], [1.54, 1.162, 0.801], [11.367, 13.388, 8.846]], "Sb": [[11.297, 2.178, 4.572], [10.542, 13.008, 3.65], [10.769, 11.041, 8.337], [7.57, 11.017, 2.206], [1.12, 2.794, 2.623], [1.98, 14.399, 12.043], [14.521, 1.766, 13.85], [1.667, 11.473, 12.667], [10.449, 9.262, 3.557], [5.888, 1.304, 10.622], [4.543, 3.686, 4.61], [10.681, 1.747, 0.643], [11.451, 6.643, 14.25], [7.755, 11.594, 11.98], [9.052, 7.387, 5.483], [6.694, 12.555, 4.47], [3.486, 7.94, 10.287], [4.312, 8.523, 3.399], [13.664, 3.96, 9.242], [3.38, 4.54, 2.09], [3.357, 7.163, 14.636], [4.662, 10.832, 1.569], [12.138, 11.559, 1.741], [4.881, 2.575, 0.635], [2.512, 0.887, 4.262], [12.79, 5.91, 3.489], [10.15, 2.753, 10.766], [3.444, 4.279, 8.5], [7.276, 4.435, 10.904], [5.864, 14.706, 7.087], [3.602, 2.817, 12.748], [1.886, 2.006, 7.38], [8.007, 3.383, 6.962], [12.733, 8.042, 7.32], [10.514, 12.338, 14.222], [3.868, 10.343, 7.109], [3.609, 6.015, 6.193], [9.583, 14.686, 11.483], [14.439, 14.635, 10.246], [7.269, 0.749, 13.149], [7.167, 4.402, 0.377], [4.228, 14.452, 2.243], [6.412, 8.404, 12.9], [5.229, 7.873, 7.85], [0.686, 5.67, 4.838], [14.215, 13.656, 1.435], [7.979, 2.751, 2.702], [12.524, 14.043, 6.754], [7.147, 4.832, 4.481], [9.929, 6.106, 8.92], [12.826, 9.32, 11.444], [0.917, 7.599, 7.109], [14.611, 8.765, 0.615], [4.338, 13.619, 10.612]], "Se": [[9.507, 3.449, 13.75], [7.483, 14.486, 9.178], [13.766, 6.198, 0.686], [11.495, 14.671, 13.323], [4.125, 12.312, 3.966], [6.196, 9.95, 10.712], [10.372, 10.289, 10.827]], "Te": [[4.793, 5.381, 12.067], [0.877, 8.249, 12.778], [11.065, 5.325, 5.899], [1.97, 9.666, 5.119], [1.222, 4.183, 13.357], [8.925, 6.733, 11.557], [13.68, 11.96, 12.161], [6.513, 9.474, 5.07], [12.545, 3.656, 11.913], [1.944, 10.08, 9.241], [0.481, 13.635, 4.082], [1.542, 11.783, 0.779], [14.4, 3.387, 6.134], [5.972, 7.095, 1.251], [8.998, 0.896, 5.479], [5.642, 13.113, 13.368], [13.185, 8.632, 3.974], [8.483, 13.561, 1.05], [1.469, 5.943, 9.722], [9.732, 7.171, 1.772], [11.648, 2.219, 8.354], [0.369, 13.452, 7.799]]}}, "run_times": ["melt and quench on a learned NEP in LAMMPS, and an anneal on PET-MAD-S 1.6, 6 runs (99 to 101 atoms): 664 to 1,846 s each on 4 vCPUs (AMD EPYC, Intel Xeon).", "r²SCAN+rVV10 relaxation in VASP, 6 runs (99 to 101 atoms): 643 to 1,749 s each on 16 vCPUs (AMD EPYC, Intel Xeon).", "r²SCAN response to a field in VASP (99 atoms): 3,632 s on 16 vCPUs (Intel Xeon).", "r²SCAN+rVV10 elastic constants in VASP, 5 runs (99 to 101 atoms): 957 to 1,307 s each on 16 vCPUs (AMD EPYC, Intel Xeon).", "HSE06 levels in VASP, 4 runs (99 to 101 atoms): 168 to 288 s each on 16 vCPUs (AMD EPYC, Intel Xeon).", "r²SCAN optical spectrum in VASP, 4 runs (99 to 101 atoms): 414 to 1,133 s each on 16 vCPUs (AMD EPYC, Intel Xeon).", "r²SCAN response to a field in VASP, with no result, 3 runs: 72 to 8,161 s each on 16 vCPUs (AMD EPYC, Intel Xeon).", "r²SCAN+rVV10 elastic constants in VASP, with no result: 223 s on 16 vCPUs (Intel Xeon)."]}